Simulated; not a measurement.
{"fragment": "CF3CO", "formula": "C2OF3", "face": "Rh(111)", "about": "Part of a network of reactions for the thermal atomic layer deposition of Rh on itself. The slab was cut from the crystal at rev-vdW-DF2's lattice (a = 3.811 Å), and is 6.6 Å thick, with its lowest 50% of atoms held. In rev-vdW-DF2's tests of this slab with Cl, CO and an adatom, a finer k-mesh than the energies' moved an energy of adsorption by up to 0.01 eV (0.6%), a wider cell (where the site was the same) by 0.04 eV (2.1%), and more held layers by 0.06 eV (3.0%), where the percentages are of those energies' mean size. The clean slab has no moment in rev-vdW-DF2, but r²SCAN+rVV10 has a magnetic state that is 3 meV an atom lower, which isn't used.", "method": "Plane-wave PAW DFT. rev-vdW-DF2 made the structures and vibrations, from starts that learned potentials proposed, and r²SCAN+rVV10, optB88-vdW and RPBE are single points on those structures. optB88-vdW is close kin to rev-vdW-DF2, so their agreement shows little, and RPBE has no dispersion, so it binds large fragments too weakly. A star marks what is adsorbed. Each fragment is alone in its cell on a clean face, where a film that grows is crowded and rough. Energies are electronic, with no zero-point energy unless they say so. The slab is Rh64, with its lowest 32 atoms held, in a cell of 1.01 nm² by 25 Å, with a dipole correction. Its k-mesh is 2×2 shifted for structures and 3×3 shifted for energies, which are extrapolated from a Gaussian smearing of 0.2 eV. Each energy had a search for lower electronic states. rev-vdW-DF2's also tested for a magnet, and the other methods have spin only where it found one. Free molecules and solids were relaxed in rev-vdW-DF2 too, in cells and meshes of their own, and each method has one cutoff for them and the slab. Atoms count as bonded within 1.22 times the sum of their covalent radii plus 0.1 Å, and hollows of different stacking aren't told apart. Wavenumbers are with the slab held still, so by the reduced mass the stretch of a bond to one of its atoms is too low, by up to about half where that atom is much the lighter.", "search": "The learned potential PET-MAD relaxed 112 starts, which were made by docking it at random sites. It then tried 96 changes to the lowest. Another learned potential relaxed 144 more starts. DFT relaxed 5 of the proposed structures.", "known_errors": ["Against 9 binding energies of H, O and small molecules on Ru, Rh and Ir, derived from measurements, the mean absolute error was 0.33 eV (29% of the mean size) in rev-vdW-DF2, 0.49 (43%) in r²SCAN+rVV10, 0.33 (29%) in optB88-vdW and 0.29 (25%) in RPBE. In rev-vdW-DF2, all of them were too strong. RPBE's error is mostly that of NH₃ and two alkanes, which it binds too weakly or not at all. In rev-vdW-DF2, 7 differences between them of over 0.2 eV (0.61 on average) were 25% off, and 100% had the right sign. So rev-vdW-DF2 missed our pass mark (0.2 eV and 25%, with differences under 50% off and 85% right in sign). Trends between faces are barely tested. No measured case had a halogen, a precursor or a large ligand, or was on Mo or a compound.", "A random 75 early fragments were searched again, about three times as hard and from another seed. In rev-vdW-DF2 that found a state over 0.1 eV lower (3% of a mean formation energy) in 6 of them, by at most 0.8 eV. The larger ones among them had had about 50 to 65 starts on PET-MAD, where later ones have 112."], "formation_energy_eV": {"reaction": "H2O(g) + 2 CH4(g) + 3 HF(g) → CF3CO* + 6.5 H2(g)", "rev-vdW-DF2": 3.63, "r²SCAN+rVV10": 3.69, "optB88-vdW": 3.49, "RPBE": 5.1, "range": "1.61 eV, 40% of their mean size (0.20 eV without RPBE)", "signs": "agree"}, "in_rev-vdW-DF2": {"bonded": "O to 1 Rh; C to 2 Rh", "bonds_to_the_slab_Å": {"O1–Rh(s)": [2.05], "C2–Rh(s)": [2.09, 2.09]}, "own_bonds_Å": {"O1–C2": 1.3, "C2–C3": 1.54, "C3–F4": 1.35, "C3–F5": 1.36, "C3–F6": 1.35}, "bader_charge_e": -0.55, "bader_charges_e": {"O1": -0.95, "C2": 0.53, "C3": 1.76, "F4": -0.62, "F5": -0.64, "F6": -0.62}, "work_function_eV": {"clean": 5.43, "with_it": 5.79}, "d_band_centre_of_the_bonded_atoms_when_clean_eV": -1.77, "largest_move_of_a_slab_atom_Å": 0.1, "wavenumbers_cm-1": "33 54 74 158 163 212 223 384 433 469 544 553 688 860 1064 1091 1151 1205", "poses_and_their_eV_above_it_on_the_structures_mesh": [["O to 1 Rh; C to 2 Rh", 0.0], ["O to 1 Rh; C to 1 Rh", 0.1], ["O to 1 Rh; C to 1 Rh", 0.11]], "structure_Å": "O1 0.00 0.00 1.96; C2 0.01 -1.27 1.65; C3 0.01 -2.14 2.92; F4 1.10 -1.89 3.67; F5 0.01 -3.48 2.64; F6 -1.09 -1.90 3.67; Rh(s) 0.00 0.76 0.05; Rh(s) 1.35 -1.64 0.10; Rh(s) -1.35 -1.64 0.10"}, "run_times": ["a search for a fragment's poses with the learned potential PET-MAD (70 atoms): 527 s on 16 vCPUs (AMD EPYC).", "relaxations with a learned potential, and not DFT (70 atoms): 19 s on one shared H100.", "rev-vdW-DF2 relaxation of a slab, 6 runs (64 to 70 atoms): 27 to 129 s each on 16 vCPUs (AMD EPYC, Intel Xeon).", "rev-vdW-DF2 single point on a slab, with a search for lower electronic states, 3 runs (64 to 70 atoms): 18 to 263 s each on 16 vCPUs (AMD EPYC).", "r²SCAN+rVV10 single point on a slab, with a search for lower electronic states, 2 runs (64 to 70 atoms): 101 to 147 s each on 16 vCPUs (AMD EPYC).", "optB88-vdW single point on a slab, with a search for lower electronic states, 2 runs (64 to 70 atoms): 40 to 78 s each on 16 vCPUs (AMD EPYC, Intel Xeon).", "RPBE single point on a slab, with a search for lower electronic states, 2 runs (64 to 70 atoms): 29 to 198 s each on 16 vCPUs (AMD EPYC, Intel Xeon).", "rev-vdW-DF2 force constants of an adsorbate by finite differences in the DFT code (70 atoms): 791 s on 16 vCPUs (Intel Xeon)."]}